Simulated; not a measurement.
{"formula": "BaCuNpS4", "space_group": "P2_1/m", "property": "band gap", "method": {"name": "HSE06, without phonons or spin–orbit coupling", "program": "dft", "known_error": "In our tests HSE06 left no gap in two magnets that are measured to have one of about 1 eV or more."}, "notes": ["The calculation keeps the crystal's symmetry, so it could miss a gap that needs orbitals or charges to order, or atoms to pair.", "The remaining notes are on the crystal's structure and ground state.", "A partly filled 5f shell has several states in r²SCAN, and a calculation can end in one that is up to 0.1 eV per atom above the lowest, with another gap and another ranking of the magnetic orders.", "The ground state's moments on neptunium are the spins alone, without the orbital moments that spin–orbit coupling brings. The real moments on neptunium, and their order, may be quite different, or they may vanish.", "r²SCAN puts the filled 5f levels of neptunium too high and the empty ones too low, which can close a gap, and then makes its magnetic order unreliable.", "r²SCAN can give a metal moments that are too large, or that the real one lacks, and can choose the wrong order."], "caution": "The crystal's structure or ground state is in some doubt; see the notes after the results.", "values": {"band_gap_eV": 0.0}, "structure": {"cell": {"a": 6.725, "b": 5.694, "c": 8.681, "beta": 107.63}, "sites": [["Ba", "2e", 0.2394, 0.25, 0.4381], ["Cu", "2e", 0.7412, 0.25, 0.8182], ["Np", "2e", 0.2375, 0.25, 0.9397], ["S", "2e", 0.9247, 0.25, 0.0842], ["S", "2e", 0.9401, 0.25, 0.649], ["S", "4f", 0.4836, 0.5155, 0.7823]], "relaxed_in": "r²SCAN", "starting_structure": "a calculated one from the Alexandria database"}, "ground_state": {"method": "r²SCAN", "program": "dft", "energy_above_hull_meV_per_atom": 64, "band_gap_eV": 0.0, "band_gap_with_spin_orbit_eV": 0.0, "magnetic_order": "ferromagnetic", "kind_of_order_is_decided_in_this_method": false}, "notes_on_the_results": {"notes": ["Neither spin has a gap at the Fermi level in HSE06.", "The remaining notes are on the crystal's structure and ground state.", "The magnetic order is undecided, since the lowest states are too close to rank with confidence."]}, "run_times": {"this_property": ["HSE06 single point with band energies (14 atoms, 48 k-points, bands at 9 k-points, spin-polarised): 24 min on 16 vCPUs (Intel Xeon).", "HSE06 single point with band energies (14 atoms, 48 k-points, bands at 9 k-points, spin-polarised): 27 min on 32 vCPUs (Intel Xeon).", "PBEsol+U single point, with its SCF unconverged (14 atoms, 12 k-points, spin-polarised): 88 s on 4 vCPUs (Intel Xeon).", "PBEsol+U single point, 3 runs (14 atoms, 12 k-points, spin-polarised): 23 s to 2.7 min each on 4 vCPUs (Intel Xeon), summing to 3.7 min.", "PBEsol+U search for the lowest filling of the orbitals (14 atoms, 12 k-points, spin-polarised, light settings): 3.2 min on 4 vCPUs (Intel Xeon).", "Together these used 21 vCPU-hours."]}}